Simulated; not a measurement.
{"formula": "Ga3AlAs4", "space_group": "P-43m", "property": "a dopant's or impurity's charge states, levels and formation energy", "of": {"defect": "Li on Ga's site"}, "series": ["Guests on Ga's site in Ga3AlAs4 (P-43m)", "Li on Ga's site in different crystals"], "results": {"r²SCAN": {"method": {"name": "r²SCAN supercell at one k-point, searched from several starting structures in PBEsol, corrected for its size, and set against HSE06's band edges, with the energies of the states that are stable or nearly so from a larger supercell of 96 atoms at four k-points", "program": "VASP 6.6.1 for the supercells and the alignment of the band edges, and our DFT code for the host's permittivities, gap in HSE06 and competing phases, with our own scripts for the search, the relaxations and the size correction", "known_error": "As it's run here, against 16 measured levels of s and p elements on a site (12 in Si or Ge), this method was 0.09 eV off on average, or 7% of the gap (34% at worst), where guessing mid-gap is 31% off. That passed our mark. It gave no value for 2 more. The tests of the method as it's run here weren't blind: the calculation, and our rules for which values count, were refined after results on those cases had been seen, though nothing was fitted to them. Formation energies were checked only for 8 interstitial 3d metals in Si, and were 0.43 eV (16%) from measured ones on average, and mostly too low.", "formation_energies": "They are VASP's, all lowered by 0.02 eV, which is our DFT code's difference from it on single points at a charge of −2, each with its own elements. That is because VASP's PAW files here are lighter."}, "values": {"host_band_gap_in_HSE06_eV": 1.67, "stable_charges": [0, -1, -2], "transition_levels": [{"charges": "0/-1", "above_valence_band_eV": 0.04, "below_conduction_band_eV": 1.63, "kind": "probably a shallow acceptor"}, {"charges": "-1/-2", "above_valence_band_eV": 0.36, "below_conduction_band_eV": 1.32}], "formation_energy_with_fermi_level_at_valence_band_top_eV": {"0": 2.31, "-1": 2.35, "-2": 2.71}, "formation_energy_with_fermi_level_in_mid_gap_eV": 1.03, "growth_for_these_energies": {"favours_the_defect": "most", "chemical_potentials_from_elements_at_0_K_eV": {"Li": -1.24, "Ga": -0.9}, "in_equilibrium_with": ["solid LiAs₇ (structure by analogy)", "solid GaAs from the Materials Project", "solid AlAs from the Materials Project", "solid Li₃AlAs₂ (structure from our own calculations)"]}, "unpaired_electrons": {"0": 2, "-1": 1, "-2": 0}}, "bader_charges": {"method": "Bader's partition of r²SCAN's density in our DFT code, on VASP's structures and spins, in units of e. They are usually much smaller than formal charges.", "by_the_cell's_charge": {"0": {"guest": 0.86, "atom_that_it_replaces": 0.77, "nearest_neighbours": [{"element": "As", "count": 4, "mean_charge": -1.17, "in_the_perfect_crystal": -1.1}]}, "−1": {"guest": 0.85, "atom_that_it_replaces": 0.77, "nearest_neighbours": [{"element": "As", "count": 4, "in_the_perfect_crystal": -1.1}]}, "−2": {"guest": 0.85, "atom_that_it_replaces": 0.77, "nearest_neighbours": [{"element": "As", "count": 4, "mean_charge": -1.29, "in_the_perfect_crystal": -1.1}]}}}, "second_code": {"method": "Our DFT code repeated the stable states in r²SCAN as single points on VASP's structures and spins, with its own PAW files and its own energies of the elements. It then searched each for a lower electronic state, with the spin free and the atoms held. The structures, the band edges, any change in a larger supercell and any hydrogen-like estimate are taken from the first calculation, so those aren't checked.", "levels_above_valence_band": {"(0/−1)": {"VASP_eV": 0.04, "dft_eV": 0.03, "difference_as_percent_of_the_gap": -0.4}, "(−1/−2)": {"VASP_eV": 0.36, "dft_eV": 0.34, "difference_as_percent_of_the_gap": -0.7}}, "formation_energy_from_the_elements_in_mid_gap": {"VASP_eV": 0.71, "dft_eV": 0.69, "difference_as_percent": -2.4}, "search_by_charge": {"0": "It found no state more than 0.05 eV lower.", "−1": "It found no state more than 0.05 eV lower.", "−2": "It found no state more than 0.05 eV lower."}}}, "HSE06": {"method": {"name": "HSE06 supercell at one k-point, with the atoms relaxed from where r²SCAN left them after a search in PBEsol, and corrected for its size, with r²SCAN's changes of energy in a larger supercell of 96 atoms at four k-points", "program": "Our DFT code, after the semilocal runs in VASP 6.6.1, with our own scripts for the search, the relaxations and the size correction", "known_error": "As it's run here, against 18 measured levels of s and p elements on a site (13 in Si or Ge), this method was 0.08 eV off on average, or 9% of the gap (36% at worst), and mostly too high, where guessing mid-gap is 32% off. That passed our mark. The tests of the method as it's run here weren't blind: the calculation, and our rules for which values count, were refined after results on those cases had been seen, though nothing was fitted to them."}, "values": {"host_band_gap_eV": 1.67, "stable_charges": [0, -1, -2], "transition_levels": [{"charges": "0/-1", "above_valence_band_eV": 0.15, "below_conduction_band_eV": 1.53, "doubt": "Its hole may be widely spread, which in so small a cell makes it too deep"}, {"charges": "-1/-2", "above_valence_band_eV": 0.52, "below_conduction_band_eV": 1.15, "doubt": "One of its states may have a widely spread carrier, so it is less sure"}]}}, "DD-RSH-CAM": {"method": {"name": "DD-RSH-CAM supercell at one k-point, with the atoms relaxed from where r²SCAN left them after a search in PBEsol, and corrected for its size, with r²SCAN's changes of energy in a larger supercell of 96 atoms at four k-points", "program": "Our DFT code, after the semilocal runs in VASP 6.6.1, with our own scripts for the search, the relaxations and the size correction", "known_error": "As it's run here, against 16 measured levels of s and p elements on a site (13 in Si or Ge), this method was 0.10 eV off on average, or 10% of the gap (42% at worst), and mostly too high, where guessing mid-gap is 31% off. That passed our mark. It gave no value for 2 more. The tests of the method as it's run here weren't blind: the calculation, and our rules for which values count, were refined after results on those cases had been seen, though nothing was fitted to them."}, "values": {"host_band_gap_eV": 1.89, "stable_charges": [0, -1, -2], "transition_levels": [{"charges": "0/-1", "above_valence_band_eV": 0.21, "below_conduction_band_eV": 1.68, "doubt": "Its hole may be widely spread, which in so small a cell makes it too deep"}, {"charges": "-1/-2", "above_valence_band_eV": 0.56, "below_conduction_band_eV": 1.33, "doubt": "Its hole may be widely spread, which in so small a cell makes it too deep"}]}}}, "formation_energy_from_the_elements_in_mid_gap": {"about": "The guest comes from its element at 0 K, and any atom that it replaces returns to its own, so no compound limits their chemical potentials. The Fermi level is in the middle of HSE06's gap, and each method has its own lowest charge there. The elements have r²SCAN's structures and magnetic orders in each method, but for weak moments and moves worth under 0.05 eV, and any change that r²SCAN found in a larger supercell is added in each. Unless it's noted otherwise, the r²SCAN and rev-vdW-DF2 values are VASP's, shifted by our DFT code's difference from it on single points in r²SCAN. The HSE06 value comes from the same code and supercells as its levels, with no dispersion forces. The rev-vdW-DF2 value comes from single points in VASP on r²SCAN's structures and spins, at each charge within 0.5 eV of the lowest in r²SCAN. HSE06's and rev-vdW-DF2's formation energies haven't been checked against measurements.", "r²SCAN": {"program": "VASP, shifted towards our DFT code", "charge": -2, "energy_eV": 0.69}, "HSE06": {"program": "our DFT code", "charge": -2, "energy_eV": 0.89, "by_charge_with_fermi_level_at_valence_band_top_eV": {"0": 1.9, "−1": 2.05, "−2": 2.56}}, "rev-vdW-DF2": {"program": "VASP, shifted towards our DFT code", "charge": -2, "energy_eV": 0.52}, "agreement": {"on_the_sign": "they agree", "spread_eV": 0.37, "spread_as_percent_of_the_mean_size": 53}}, "explaining_quantities": {"about": "These are for the first supercell, and the charges that came out stable, except those whose energy is only an estimate. Each functional relaxes from the last one's structure, and stops once it's predicted to gain under 8 meV more (16 in r²SCAN, after its first step), so distances may be a few hundredths of an Å off its own minimum, or still the last one's. One k-point can split bonds that should be equal, by as much as 6% for a soft centre in a narrow gap, and so a splitting of that size doesn't show a real distortion. A guest's move off its site may be false too. Orbitals are Kohn–Sham ones at the supercell's one k-point, which misses the band edges, and count from that functional's own valence-band top with no correction for the cell's charge, so they aren't transition levels. The nearest atoms needn't all be bonded.", "host_band_edges_on_r²SCAN's_structure_with_the_mean_potentials_aligned": {"r²SCAN": {"valence_band_top_eV": 0.0, "conduction_band_bottom_eV": 1.28}, "HSE06": {"valence_band_top_eV": -0.18, "conduction_band_bottom_eV": 1.49}}, "host_static_permittivity_in_r²SCAN_principal_values": [12.6, 12.6, 12.6], "r²SCAN": {"moments_and_shares": "within VASP's atomic spheres", "nearest_atoms_of_the_replaced_atom_Å": {"As": [2.46, 2.46, 2.46, 2.46]}, "by_charge": {"0": {"nearest_atoms_Å": {"As": [2.45, 2.47, 2.57, 2.57]}, "guest_off_its_site_Å": 0.02, "largest_move_of_a_host_atom_Å": 0.13, "the_cell's_moment_μB": 2, "moment_on_the_guest_μB": 0.04, "highest_filled_orbital": {"eV": -0.43, "percent_on_the_guest": 3}, "lowest_empty_orbital": {"eV": -0.16, "percent_on_the_guest": 4}}, "-1": {"nearest_atoms_Å": {"As": [2.42, 2.43, 2.49, 2.51]}, "guest_off_its_site_Å": 0.01, "largest_move_of_a_host_atom_Å": 0.09, "the_cell's_moment_μB": 1, "moment_on_the_guest_μB": 0.02, "highest_filled_orbital": {"eV": -0.27, "percent_on_the_guest": 4}, "lowest_empty_orbital": {"eV": -0.14, "percent_on_the_guest": 3}}, "-2": {"nearest_atoms_Å": {"As": [2.43, 2.43, 2.43, 2.43]}, "guest_off_its_site_Å": 0.01, "largest_move_of_a_host_atom_Å": 0.08, "the_cell's_moment_μB": 0, "highest_filled_orbital": {"eV": -0.24, "percent_on_the_guest": 3}, "lowest_empty_orbital": {"eV": 2.03, "percent_on_the_guest": 0}}}}, "HSE06": {"moments_and_shares": "Hirshfeld's and Voronoi's, in our DFT code", "nearest_atoms_of_the_replaced_atom_Å": {"As": [2.46, 2.46, 2.46, 2.46]}, "by_charge": {"0": {"nearest_atoms_Å": {"As": [2.44, 2.45, 2.64, 2.64]}, "guest_off_its_site_Å": 0.1, "the_cell's_moment_μB": 2, "moment_on_the_guest_μB": 0.09, "highest_filled_orbital": {"eV": -0.51, "percent_on_the_guest": 6}, "lowest_empty_orbital": {"eV": 0.29, "percent_on_the_guest": 9}}, "-1": {"nearest_atoms_Å": {"As": [2.41, 2.41, 2.45, 2.66]}, "guest_off_its_site_Å": 0.03, "largest_move_of_a_host_atom_Å": 0.21, "the_cell's_moment_μB": 1, "moment_on_the_guest_μB": 0.04, "highest_filled_orbital": {"eV": -0.36, "percent_on_the_guest": 7}, "lowest_empty_orbital": {"eV": 0.36, "percent_on_the_guest": 8}}, "-2": {"no_atom_moved_in_this_functional": true, "nearest_atoms_Å": {"As": [2.43, 2.43, 2.43, 2.43]}, "guest_off_its_site_Å": 0.01, "largest_move_of_a_host_atom_Å": 0.08, "the_cell's_moment_μB": 0, "highest_filled_orbital": {"eV": -0.3, "percent_on_the_guest": 6}, "lowest_empty_orbital": {"eV": 2.37, "percent_on_the_guest": 1}}}}, "DD-RSH-CAM": {"moments_and_shares": "Hirshfeld's and Voronoi's, in our DFT code", "nearest_atoms_of_the_replaced_atom_Å": {"As": [2.46, 2.46, 2.46, 2.46]}, "by_charge": {"0": {"nearest_atoms_Å": {"As": [2.44, 2.45, 2.58, 2.58]}, "guest_off_its_site_Å": 0.05, "largest_move_of_a_host_atom_Å": 0.15, "the_cell's_moment_μB": 2, "moment_on_the_guest_μB": 0.08, "highest_filled_orbital": {"eV": -0.45, "percent_on_the_guest": 6}, "lowest_empty_orbital": {"eV": 0.26, "percent_on_the_guest": 9}}, "-1": {"nearest_atoms_Å": {"As": [2.39, 2.39, 2.45, 2.56]}, "guest_off_its_site_Å": 0.04, "largest_move_of_a_host_atom_Å": 0.13, "the_cell's_moment_μB": 1, "moment_on_the_guest_μB": 0.04, "highest_filled_orbital": {"eV": -0.33, "percent_on_the_guest": 7}, "lowest_empty_orbital": {"eV": 0.34, "percent_on_the_guest": 8}}, "-2": {"nearest_atoms_Å": {"As": [2.42, 2.42, 2.42, 2.42]}, "guest_off_its_site_Å": 0.01, "largest_move_of_a_host_atom_Å": 0.09, "the_cell's_moment_μB": 0, "highest_filled_orbital": {"percent_on_the_guest": 6}, "lowest_empty_orbital": {"eV": 2.41, "percent_on_the_guest": 1}}}}}, "structure": {"host": {"relaxed_in": "r²SCAN", "relaxed_by": "our DFT code", "cell": {"a": 5.671}, "sites": [["Ga", "3c", 0, 0.5, 0.5], ["Al", "1a", 0, 0, 0], ["As", "4e", 0.2498, 0.2498, 0.2498]], "starting_structure": "an ordered model of a disordered alloy, made by putting other elements into a structure from the Materials Project or the Crystallography Open Database and relaxing it with the learned potential PET-OMat"}, "defect_in_r²SCAN": {"supercell_vectors_Å": [[-5.671, -5.671, 5.671], [-5.671, 5.671, 5.671], [-5.671, 0.0, -11.342]], "the_16_nearest_atoms_from_the_guest_by_charge_Å": {"0": [["As", 1.43, -1.4, -1.42], ["As", -1.43, -1.41, 1.43], ["As", -1.5, 1.46, -1.49], ["As", 1.5, 1.46, 1.5], ["Al", 0.03, -2.83, -2.81], ["Al", -0.03, -2.84, 2.81], ["Al", 0.02, 2.81, -2.84], ["Ga", 2.81, -2.84, -0.04], ["Al", -0.02, 2.81, 2.84], ["Ga", -2.81, -2.84, 0.03], ["Ga", -2.85, 2.81, 0.01], ["Ga", 2.85, 2.81, -0.02], ["Ga", -2.84, -0.06, 2.83], ["Ga", 2.84, -0.07, -2.84], ["Ga", 2.85, -0.05, 2.84], ["Ga", -2.84, -0.05, -2.85]], "-1": [["As", 1.38, -1.42, -1.39], ["As", -1.38, -1.43, 1.39], ["As", -1.42, 1.46, -1.44], ["As", 1.44, 1.47, 1.44], ["Ga", -2.8, -0.09, 2.8], ["Ga", -2.8, 0.0, -2.82], ["Ga", 2.81, -0.02, 2.81], ["Ga", 2.8, -0.09, -2.82], ["Ga", -2.83, 2.82, -0.02], ["Ga", 2.84, 2.82, -0.01], ["Al", 0.0, 2.83, 2.83], ["Ga", -2.81, -2.86, 0.06], ["Ga", 2.81, -2.86, -0.07], ["Al", -0.01, 2.83, -2.84], ["Al", -0.05, -2.86, 2.82], ["Al", 0.06, -2.85, -2.82]], "-2": [["As", -1.39, 1.4, -1.41], ["As", 1.38, -1.43, -1.39], ["As", 1.39, 1.4, 1.41], ["As", -1.38, -1.43, 1.4], ["Ga", -2.81, 2.8, -0.05], ["Ga", 2.81, 2.8, 0.05], ["Ga", 2.81, -0.08, -2.8], ["Ga", -2.81, -0.08, 2.8], ["Ga", 2.81, 0.04, 2.82], ["Ga", -2.81, 0.04, -2.82], ["Al", 0.04, 2.81, 2.82], ["Al", -0.04, 2.81, -2.82], ["Ga", 2.81, -2.85, -0.07], ["Ga", -2.81, -2.85, 0.07], ["Al", 0.06, -2.85, -2.83], ["Al", -0.06, -2.85, 2.83]]}}}, "notes": {"on all the methods": ["Charges from +4 to −2 were calculated, in a supercell of 48 atoms whose images lie 9.8 Å apart. There, at one mean-value k-point, away from Γ, VASP relaxed 48 defect structures with PBEsol, and then, with r²SCAN, the best at each charge that the defect held. A relaxation stops, often at its first step in the second functional, once it is predicted to gain under 4 meV more in the first or 8 meV in the second (16 after its first step), and that gain is counted. One that runs out of steps may have up to 50 meV left. The size correction (after Kumagai and Oba) uses a static permittivity of 12.6. Of the structures in PBEsol, 12 began from random distortions, at charges of 0, −1 and −2. Where PBEsol left other forms near the best there, the lowest few were relaxed in r²SCAN too. Last, four in PBEsol began from the best structure of a nearby charge. That stage found no clearly lower state that is counted.", "Only the nearest neighbours are listed, so longer bonds may be left out.", "Every value leaves out spin–orbit coupling, which in r²SCAN narrows the host's gap by 0.10 eV (8%).", "The host was relaxed with its symmetry kept. On a coarser k-mesh that both codes took, VASP's gap with the supercell's PAW files differs from our DFT code's in HSE06 by −0.017 eV (−1.0%), and in DD-RSH-CAM by −0.084 eV (−4.5%). The conduction-band bottom is set by our DFT code's gap, so depths below it from VASP's cells would change by as much against VASP's own.", "DD-RSH-CAM's share of exact exchange comes from the electronic permittivity in r²SCAN, and wasn't made self-consistent. Fitted to the screening in the random-phase approximation on r²SCAN's bands, its inverse range is 1.20 Å⁻¹.", "The search can still miss a lower structure. In 91 settled defects of a random sample, twelve further random starting structures at each charge that they held lowered the least energy at some Fermi level by over 0.1 eV in 11, in r²SCAN's first supercell. The median of those falls was 0.4 eV (17% of the gap), and the largest 1.9 eV. Counting unstable charges too, 27 of 424 states fell by over 0.1 eV. This record's values include no such further random structures.", "To scale any error here, 0.1 eV is 6% of this crystal's gap in HSE06. The tests and other runs of ours that the methods' notes cite mostly used earlier builds of the programs."], "on r²SCAN": ["Aligned by the mean electrostatic potential, HSE06's valence-band top lies 0.18 eV below r²SCAN's, and its conduction-band bottom 0.21 eV above r²SCAN's, whose gap is 1.28 eV with the supercell's settings. Unless it is said below, a deep level stays put while those edges move, so its depth changes by that edge's shift.", "With r²SCAN, VASP also relaxed the states that are stable or nearly so in a larger supercell, of 96 atoms whose images lie 13.9 Å apart, and corrected them likewise. That changed their energies by −0.44 eV at 0, −0.29 eV at −1 and −0.02 eV at −2. In that cell they and the perfect crystal were last relaxed with four k-points in place of one, which by itself changed their energies by up to 0.01 eV, except that a state with a trapped or a widely spread carrier kept one, and takes that change from a state without it. The results include those changes, while the structures and the relaxation that follows a capture are the first cell's. Any other charge takes the change of the nearest one that was repeated. Counting from the valence-band top, the first cell alone gave (0/−1) not settled; (−1/−2) at 0.09 eV. A still larger cell might move (−1/−2) by up to as much again, either way.", "No positive state was found to be stable in the gap (though the crossing (+4/0) lies only 0.09 eV inside the valence band). At a charge of 0 and −1 the hole has a wide orbital made of the band's own states, so that hole's energy is counted from the valence-band top, and moves with it from r²SCAN to HSE06.", "At a charge of −2, it has 4 As at 2.43 Å, where Ga had 4 As at 2.46 Å. At a charge of −1, with one unpaired electron and 44% of the atoms' spin on two As, it has 4 As at 2.42 to 2.51 Å, where Ga had 4 As at 2.46 Å. At a charge of 0, with two unpaired electrons and 40% of the atoms' spin on two As, it has 4 As at 2.45 to 2.57 Å, where Ga had 4 As at 2.46 Å.", "At a charge of +4 it or the atoms near it can rearrange, but the best such structure that was found misses being stable by 0.37 eV where it comes nearest: it has 2 Ga at 2.56 Å, 7 As at 2.64 to 2.91 Å and 1 Al at 2.65 Å, where Ga had 4 As at 2.46 Å, and lies 2.4 Å off the site, and one As atom has moved 2.2 Å towards the defect's site, and two As have formed a bond of 2.52 Å.", "These energies put the crystal 3 meV per atom above its competing phases of other formulas, which is within the functional's error, so it is taken as level with them, which narrows the chemical potentials' range or fixes them.", "The following capture's numbers are only for information, and aren't settled, since a carrier has a wide orbital, which so small a cell confines. At a charge of −1 the defect can capture an electron from the conduction-band bottom, which frees 1.32 eV. By the forces that set off that motion, the phonons' mean energy is 30 meV, and so the Huang–Rhys factor is 2.9. That makes the band 0.12 eV wide at half its height in the cold, and 0.17 eV at 300 K. The two states' parabolas cross 4.2 eV up, which is the classical barrier to capture without light. Any error in HSE06's gap passes into these energies.", "With the Fermi level at the valence-band top, the formation energy is 2.98 eV at a charge of +3, 3.08 eV at +2 and 3.64 eV at +1. By these runs those charges are never stable, and in a larger cell the defect may not keep them.", "With the Fermi level less than 0.32 eV below the conduction-band bottom its energy is below zero, so it would form until it had pushed the Fermi level back.", "The level (0/−1) is probably shallow, since nearly all of its depth is the correction for the cell's size.", "The chemical potentials rest on energies at 0 K in r²SCAN, by our DFT code, of the elements, the host and any competing phases, each relaxed within its symmetry and searched for lower magnetic states in small cells. Those phases were picked from lists of known and predicted crystals by earlier calculations and learned potentials' estimates, so one may have been missed. Unmeasured cells that seem to be only the host with a little of the guest weren't counted.", "The potentials depend on a compound of which our lists have no measured structure. If it isn't really so stable, the defect would usually cost less."], "on HSE06": ["Our DFT code then relaxed the perfect cell and seven of the defect's structures in HSE06, on the same lattice. The perfect cell's atoms hardly moved. The valence-band top and the gap of 1.67 eV are HSE06's by our DFT code for the crystal's own cell, whose atoms were relaxed likewise, but on a k-mesh and with its symmetry kept. That hardly changed the gap.", "A carrier that is widely spread in r²SCAN isn't shown to be localised in the hybrid. In so small a cell such a hole's exchange with itself and the size correction tend to make its level too deep, and it may really be shallow.", "At each structure's end our DFT code searched for a lower electronic state, with the net spin free. The atoms were held in that search, so it can miss a state that is lower only once they have moved. For the states that count it found none more than 0.03 eV lower.", "With r²SCAN, VASP also relaxed the states that are stable or nearly so in a larger supercell, of 96 atoms whose images lie 13.9 Å apart, and corrected them likewise. That changed their energies by −0.44 eV at 0, −0.29 eV at −1 and −0.02 eV at −2. In that cell they and the perfect crystal were last relaxed with four k-points in place of one, which by itself changed their energies by up to 0.01 eV, except that a state with a trapped or a widely spread carrier kept one, and takes that change from a state without it. HSE06 wasn't run in that cell, and its energies at those charges are given the same changes. A still larger cell might move a level by up to as much again, either way. Any other charge takes the change of the nearest one that was repeated.", "As the Fermi level rises through the gap, the defect's charge goes from 0 to −1, then −2. (0/−1) lies 0.15 eV above the valence-band top and 1.53 eV below the conduction-band bottom. (−1/−2) lies 0.52 eV above the valence-band top and 1.15 eV below the conduction-band bottom. No positive state was found to be stable in the gap (though the crossing (+4/0) lies only 0.07 eV inside the valence band).", "Counting from the valence-band top, the study from r²SCAN's energies, in the same gap, has (0/−1) at 0.04 eV; (−1/−2) at 0.36 eV.", "At a charge of −2, it has 4 As at 2.43 Å, where Ga had 4 As at 2.46 Å. At a charge of −1, with one unpaired electron and 50% of the atoms' spin on one As, it has 4 As at 2.41 to 2.66 Å, where Ga had 4 As at 2.46 Å. At a charge of 0, with two unpaired electrons and 51% of the atoms' spin on two As, it has 4 As at 2.44 to 2.64 Å, where Ga had 4 As at 2.46 Å.", "At a charge of +4 it can rearrange, but the best such structure that was found misses being stable by 0.26 eV where it comes nearest: it has 2 Ga at 2.56 Å, 7 As at 2.64 to 2.90 Å and 1 Al at 2.65 Å, where Ga had 4 As at 2.46 Å, and lies 2.4 Å off the site, and one As atom has moved 2.2 Å towards the defect's site, and two As have formed a bond of 2.50 Å.", "The defect's own relaxation in HSE06 gained 0.01 eV at +4, 0.01 eV at +3, 0.01 eV at +2, 0.06 eV at +1, 0.03 eV at 0, 0.06 eV at −1 and 0.00 eV at −2.", "The following capture's numbers are only for information, and aren't settled, since a carrier has a wide orbital, which so small a cell confines. At a charge of −1 the defect can capture an electron from the conduction-band bottom, which frees 1.15 eV. The atoms then move, by 2.8 amu^½ Å in mass-weighted distance, and give 0.28 eV to phonons, so the emission peaks at 0.87 eV. By the forces that set off that motion, the phonons' mean energy is 30 meV, and so the Huang–Rhys factor is 9.5. That makes the band 0.22 eV wide at half its height in the cold, and 0.30 eV at 300 K. The two states' parabolas cross 0.67 eV up, which is the classical barrier to capture without light. Any error in HSE06's gap passes into these energies.", "The search can miss holes that are trapped on separate anions, and the hybrid was given a further start for them only where its notes say so, on one choice of atoms. So a state with several holes may lie lower than any here, by some tenths of an eV or more, which would move or add levels on the valence band's side."], "on DD-RSH-CAM": ["Our DFT code then relaxed the perfect cell and seven of the defect's structures in DD-RSH-CAM, on the same lattice. The perfect cell's atoms moved by up to 0.01 Å, which gained 0.01 eV, and the defect's structures were given the same moves beforehand. The valence-band top and the gap of 1.89 eV are DD-RSH-CAM's by our DFT code for the crystal's own cell, whose atoms were relaxed likewise, but on a k-mesh and with its symmetry kept. That widened the gap by 0.01 eV. DD-RSH-CAM's share of exact exchange falls from 100% at short range to 9% at long range, which is the inverse of the crystal's electronic permittivity, and is half way between at 0.4 Å.", "A carrier is widely spread in the hybrid. In so small a cell such a hole's exchange with itself and the size correction tend to make its level too deep, and it may really be shallow.", "At each structure's end our DFT code searched for a lower electronic state, with the net spin free. The atoms were held in that search, so it can miss a state that is lower only once they have moved. For the states that count it found none more than 0.03 eV lower.", "With r²SCAN, VASP also relaxed the states that are stable or nearly so in a larger supercell, of 96 atoms whose images lie 13.9 Å apart, and corrected them likewise. That changed their energies by −0.44 eV at 0, −0.29 eV at −1 and −0.02 eV at −2. In that cell they and the perfect crystal were last relaxed with four k-points in place of one, which by itself changed their energies by up to 0.01 eV, except that a state with a trapped or a widely spread carrier kept one, and takes that change from a state without it. DD-RSH-CAM wasn't run in that cell, and its energies at those charges are given the same changes. A still larger cell might move a level by up to as much again, either way. Any other charge takes the change of the nearest one that was repeated.", "As the Fermi level rises through the gap, the defect's charge goes from 0 to −1, then −2. (0/−1) lies 0.21 eV above the valence-band top and 1.68 eV below the conduction-band bottom. (−1/−2) lies 0.56 eV above the valence-band top and 1.33 eV below the conduction-band bottom. No positive state was found to be stable in the gap (though the crossing (+4/0) lies only 0.03 eV inside the valence band).", "Counting from the valence-band top, the study from r²SCAN's energies, in HSE06's gap of 1.7 eV, has (0/−1) at 0.04 eV; (−1/−2) at 0.36 eV. That puts (0/−1) 1.63 eV and (−1/−2) 1.32 eV below HSE06's conduction-band bottom.", "At a charge of −2, it has 4 As at 2.42 Å, where Ga had 4 As at 2.46 Å. At a charge of −1, with one unpaired electron and 43% of the atoms' spin on one As, it has 4 As at 2.39 to 2.56 Å, where Ga had 4 As at 2.46 Å. At a charge of 0, with two unpaired electrons and 44% of the atoms' spin on two As, it has 4 As at 2.44 to 2.58 Å, where Ga had 4 As at 2.46 Å.", "At a charge of +4 it can rearrange, but the best such structure that was found misses being stable by 0.14 eV where it comes nearest: it has 2 Ga at 2.57 Å, 1 Al at 2.64 Å and 7 As at 2.66 to 2.89 Å, where Ga had 4 As at 2.46 Å, and lies 2.4 Å off the site, and one As atom has moved 2.2 Å towards the defect's site, and two As have formed a bond of 2.50 Å.", "The defect's own relaxation in DD-RSH-CAM gained 0.02 eV at +4, 0.02 eV at +3, 0.02 eV at +2, 0.03 eV at +1, 0.02 eV at 0, 0.03 eV at −1 and 0.01 eV at −2. At a charge of 0 and −1 a carrier has a wide orbital, which in so small a cell gains up to 0.17 eV too much by exchange with itself, so it may be bound that much less.", "The following capture's numbers are only for information, and aren't settled, since a carrier has a wide orbital, which so small a cell confines. At a charge of −1 the defect can capture an electron from the conduction-band bottom, which frees 1.33 eV. By the forces that set off that motion, the phonons' mean energy is 31 meV, and so the Huang–Rhys factor is 6.4. That makes the band 0.19 eV wide at half its height in the cold, and 0.25 eV at 300 K. The two states' parabolas cross 1.6 eV up, which is the classical barrier to capture without light. Any error in DD-RSH-CAM's gap passes into these energies.", "The search can miss holes that are trapped on separate anions, and the hybrid was given a further start for them only where its notes say so, on one choice of atoms. So a state with several holes may lie lower than any here, by some tenths of an eV or more, which would move or add levels on the valence band's side."]}, "run_times": ["HSE06 single point, with a search for lower states, in our DFT code, 2 runs (48 atoms): 62 to 113 s each on 8 vCPUs (AMD EPYC).", "HSE06 relaxation, with a search for lower states, in our DFT code, 8 runs (48 atoms): 70 to 774 s each on 8 vCPUs (AMD EPYC, Intel Xeon).", "HSE06 band edges of the host in our DFT code (8 atoms): 5 s on 16 vCPUs (AMD EPYC).", "HSE06 relaxation of the host's own cell in our DFT code (8 atoms): 14 s on 8 vCPUs (AMD EPYC).", "HSE06 band edges of the host in our DFT code (8 atoms): 12 s on 8 vCPUs (AMD EPYC).", "DD-RSH-CAM single point, with a search for lower states, in our DFT code, 2 runs (48 atoms): 68 to 141 s each on 8 vCPUs (AMD EPYC).", "DD-RSH-CAM relaxation, with a search for lower states, in our DFT code, 8 runs (48 atoms): 105 to 1,278 s each on 8 vCPUs (AMD EPYC, Intel Xeon).", "DD-RSH-CAM band edges of the host in our DFT code (8 atoms): 8 s on 16 vCPUs (AMD EPYC).", "DD-RSH-CAM relaxation of the host's own cell in our DFT code (8 atoms): 29 s on 8 vCPUs (Intel Xeon).", "DD-RSH-CAM band edges of the host in our DFT code (8 atoms): 76 s on 8 vCPUs (Intel Xeon).", "HSE06 single point of a reference in our DFT code, 2 runs (1 to 4 atoms): 7 to 23 s each on 8 vCPUs (AMD EPYC).", "r²SCAN single point, with a search for lower states, in our DFT code, 4 runs (48 atoms): 27 to 127 s each on 8 vCPUs (AMD EPYC, Intel Xeon).", "r²SCAN single point of a reference in our DFT code, 2 runs (1 to 4 atoms): 3 to 4 s each on 8 vCPUs (AMD EPYC)."]}